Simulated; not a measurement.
{"formula": "LaHf2Ni9", "space_group": "R-3m", "property": "electric field gradients and quadrupole couplings", "method": {"name": "r²SCAN", "program": "our DFT code", "known_error": "In our tests on 74 crystals, none a known magnet or with a U, 83 quadrupole couplings lay typically 10% from the measured ones, but small ones can be far off, and in four salts with nearly degenerate d orbitals Fe's Mössbauer splittings were mostly 1.6 to 3 times too large."}, "notes": ["The gradients are for atoms at rest. Vzz is the tensor's principal value of largest size. A coupling is the size of eQVzz/h, for the isotope's tabulated quadrupole moment Q (Stone, IAEA, INDC(NDS)-0833, 2021). A site's number counts its element's sites in the structure's order.", "Spin–orbit coupling is left out, which can move the gradients at and beside Hf. In our tests it moved some heavy elements' by next to nothing, and Bi's in Bi₂Se₃ by over half.", "The gradients are those of the magnetic state, whose order, uneven filling of the orbitals or slight distortion can give a site a gradient or an asymmetry that the structure's symmetry forbids. Where it makes a site's atoms differ, the largest is given. An NQR line leaves out the hyperfine field of that order, which would split it."], "caution": "Some of these results are doubtful; see the notes after them.", "values": {"sites": {"La": {"Vzz_1e21_V_per_m2": 3.61, "asymmetry": 0.0, "Vzz_axis": "along c", "isotope": "139La", "quadrupole_coupling_size_MHz": 18.0, "highest_NQR_line_MHz": 3.85}, "Hf": {"Vzz_1e21_V_per_m2": 7.61, "asymmetry": 0.0, "isotope": "177Hf", "quadrupole_coupling_size_MHz": 620, "highest_NQR_line_MHz": 133}, "Ni1": {"Vzz_1e21_V_per_m2": -1.38, "asymmetry": 0.0, "isotope": "61Ni", "quadrupole_coupling_size_MHz": 5.39, "highest_NQR_line_MHz": 2.69}, "Ni2": {"Vzz_1e21_V_per_m2": -2.71, "asymmetry": 0.0, "isotope": "61Ni", "quadrupole_coupling_size_MHz": 10.6, "highest_NQR_line_MHz": 5.3}, "Ni3": {"Vzz_1e21_V_per_m2": -4.0, "asymmetry": 0.26, "isotope": "61Ni", "quadrupole_coupling_size_MHz": 15.7, "highest_NQR_line_MHz": 7.92}}}, "structure": {"cell": {"a": 4.884, "c": 23.662}, "sites": [["La", "3a", 0, 0, 0], ["Hf", "6c", 0, 0, 0.1416], ["Ni", "3b", 0, 0, 0.5], ["Ni", "6c", 0, 0, 0.3334], ["Ni", "18h", 0.164, 0.836, 0.2461]], "relaxed_in": "r²SCAN", "starting_structure": "a calculated one from the Alexandria database"}, "ground_state": {"method": "r²SCAN", "program": "our DFT code", "energy_above_hull_meV_per_atom": 54, "magnetic_order": "ferromagnetic", "kind_of_order_is_decided_in_this_method": false}, "notes_on_the_results": {"notes": ["The gradient at Ni1, Ni2 and Ni3 is less sure than the known error says. In our repeats of gradients over 0.3 × 10²¹ V/m² that passed our other checks, our DFT code's and VASP's sizes differed by over a quarter at 17 of 48 sites of Ni and 12 of 44 of Ir, against 4% of all others.", "At Hf, Ni1, Ni2 and Ni3, a coarser mesh of k-points may change the gradient by up to a quarter, or by 0.04 × 10²¹ V/m² where it is small.", "The remaining notes are on the crystal's structure and ground state.", "The magnetic order is undecided, since the lowest states are too close to rank with confidence. DFT often gives a metal weak moments that the real one lacks, so this one's may not be real."]}, "run_times": {"this_property": ["Our DFT code, r²SCAN single point with electric field gradients, 2 runs (12 atoms, spin-polarised): 44 s (500 k-points) and 1.9 min (1,323 k-points) on 16 vCPUs."]}}